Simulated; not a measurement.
{"formula": "Li2ThSnS4", "space_group": "P2/m", "property": "band gap", "method": {"name": "HSE06, without phonons or spin–orbit coupling, but for the values that name the coupling", "program": "dft", "known_error": "In our tests on 150 semiconductors to which it gave 1 to 4 eV, HSE06 missed the measured gap by 0.3 eV on average, and was up to about 1 eV too narrow in ionic ones."}, "notes": ["HSE06's band edges were sought on its k-mesh, at points where the ground state's bands lie at or near their edges, and where its own levels pointed to a narrower gap. So a place that symmetry doesn't fix is usually taken from those bands, and is only rough.", "The change that spin–orbit coupling makes to the gap is from HSE06 made self-consistent with it.", "Coordinates of k are in the reciprocal axes of the conventional cell."], "values": {"band_gap_eV": 1.55, "gap_type": "indirect", "valence_top_at": "near k = (0.18, 0.1, 0.41)", "conduction_bottom_at": "Γ", "least_direct_gap_eV": 1.74, "least_direct_gap_at": "zone-boundary point k = (0.5, 0, −0.5)", "band_gap_with_spin_orbit_eV": 1.55, "least_direct_gap_with_spin_orbit_eV": 1.74}, "structure": {"cell": {"a": 6.554, "b": 4.078, "c": 7.116, "beta": 110.33}, "sites": [["Li", "1a", 0, 0, 0], ["Li", "1f", 0, 0.5, 0.5], ["Th", "1e", 0.5, 0.5, 0], ["Sn", "1g", 0.5, 0, 0.5], ["S", "2m", 0.2454, 0, 0.7572], ["S", "2n", 0.2454, 0.5, 0.2357]], "relaxed_in": "r²SCAN", "starting_structure": "a calculated one from the Alexandria database"}, "ground_state": {"method": "r²SCAN", "program": "dft", "energy_above_hull_meV_per_atom": 83, "band_gap_eV": 1.25, "band_gap_with_spin_orbit_eV": 1.24, "magnetic_order": "none"}, "run_times": {"this_property": ["HSE06 single point with band energies, 2 runs (8 atoms): 10 s (24 k-points, bands at 2 k-points) and 17 s (96 k-points, bands at 3 k-points) on 16 vCPUs (Intel Xeon).", "HSE06+SOC single point with band energies (8 atoms, 24 k-points, bands at 2 k-points): 72 s on 16 vCPUs (Intel Xeon).", "Together these used 26 vCPU-minutes."]}}